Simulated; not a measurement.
{"formula": "Ca2IrN2", "space_group": "I4/mmm", "property": "Mössbauer parameters", "of": {"nucleus": "193Ir"}, "method": {"name": "r²SCAN", "program": "dft", "known_error": "These runs use the DFT code's usual PAW data, as the ground state did."}, "notes": ["The hyperfine field rests on the calculated magnetic order, leaves out its orbital and dipolar parts, which can be as large, and isn't given as a value. It has hardly been tested at this nucleus, and may be several times off.", "Spin–orbit coupling is left out, which can move the gradients at and beside Ir. In our tests it moved some heavy elements' by next to nothing, and Bi's in Bi₂Se₃ by over half.", "The gradients are those of the magnetic state, whose order, uneven filling of the orbitals or slight distortion can give a site a gradient or an asymmetry that the structure's symmetry forbids."], "caution": "The crystal's structure or ground state is in some doubt; see the notes after the results.", "structure": {"cell": {"a": 3.639, "c": 12.132}, "sites": [["Ca", "4e", 0, 0, 0.3521], ["Ir", "2a", 0, 0, 0], ["N", "4e", 0, 0, 0.1524]], "relaxed_in": "r²SCAN", "starting_structure": "a calculated one, made by putting other elements into a structure from the Materials Project or the Crystallography Open Database and relaxing it with the learned potential PET-OMat"}, "values": {"sites": {"Ir": {"isomer_shift_mm_per_s": 2.8, "quadrupole_splitting_mm_per_s": -10.66, "Vzz_1e21_V_per_m2": -69.1, "asymmetry": 0, "Vzz_axis": "along c (towards a neighbouring N)", "contact_hyperfine_field_T": null}}}, "ground_state": {"method": "r²SCAN", "program": "dft", "energy_above_hull_meV_per_atom": 2, "magnetic_order": "antiferromagnetic"}, "notes_on_the_results": {"notes": ["The parameters are for atoms at rest. Velocities are for the γ ray of 73 keV. The splitting has the sign of eQVzz, for the ground level's tabulated quadrupole moment Q of +751 mb (Stone, IAEA, INDC(NDS)-0833, 2021).", "At Ir the calculation gives a contact hyperfine field of size 23.2 T.", "By Löwdin's projections in the DFT code, Ir's d orbitals hold 7.58 electrons, and dxy + dx²−y² − (dxz + dyz)/2 − dz² is +1.18, with z along the axis of Vzz. These counts move charge from anions to cations, so they compare only between sites with like neighbours, and to about 0.03 electron. A positive imbalance makes Vzz more positive, but uneven p orbitals, which aren't counted, often outweigh it.", "The isomer shift is against Ir metal, from the density at the nucleus by a straight line that is fitted to the measured shifts of 7 sites. So few sites make the known error itself unsure, and five of them are complex ions, which we calculated in salts of our own choice.", "The remaining notes are on the crystal's structure and ground state.", "DFT often gives a metal weak moments that the real one lacks, so this one's may not be real."]}, "run_times": {"this_property": ["r²SCAN single point with electric field gradients (10 atoms, 2,420 k-points, spin-polarised): 5.7 min on 4 vCPUs (Intel Xeon).", "r²SCAN single point with electric field gradients on a coarser k-mesh as a check (10 atoms, 1,176 k-points, spin-polarised): 1.9 min on 4 vCPUs (Intel Xeon).", "r²SCAN single point (10 atoms, 600 k-points, spin-polarised): 18 s on 16 vCPUs (AMD EPYC).", "Together these used 35 vCPU-minutes."]}}